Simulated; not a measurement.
{"formula": "U2O3Cl4", "space_group": "C2/m", "property": "phonon spectrum", "method": {"name": "harmonic phonons by finite displacements in r²SCAN+rVV10", "program": "Our DFT code for the forces and phonopy 4.13 for the interpolation, with our own scripts for the force constants and sums", "known_error": "In our tests of r²SCAN, 11 of 136 crystals with a measured structure had an imaginary mode, and in 7 crystals whose lowest mode was at 20i to 73i cm⁻¹, VASP's lay within 9 cm⁻¹ of it."}, "notes": ["Its magnetic state has less symmetry than its space group, as has any distortion that comes with it, which can split modes, and where it makes two kinds of one named point, the softer is listed.", "The LO–TO splitting is from Born charges and ε∞ found by perturbation theory in our DFT code with PBEsol+U, on the crystal as relaxed in PBEsol+U, with a U of 4 eV on uranium, so the longitudinal modes and the highest frequency are less sure than the rest.", "The optical frequencies at Γ are without the shift of the longitudinal modes.", "The zone's boundary is listed only where a wave doubles the cell.", "A negative frequency is an imaginary one.", "Wavevectors q are in the reciprocal axes of the conventional cell.", "The vibrations are calculated without spin–orbit coupling, which can shift them with such heavy atoms.", "The remaining notes are on the crystal's structure and ground state.", "A partly filled 5f shell has several states in r²SCAN, and a calculation can end in one that is up to 0.1 eV per atom above the lowest, with another gap and another ranking of the magnetic orders.", "The ground state's moments on uranium are the spins alone, without the orbital moments that spin–orbit coupling brings. The real moments on uranium, and their order, may be quite different, or they may vanish.", "r²SCAN puts the filled 5f levels of uranium too high and the empty ones too low, so the real gap may be much wider than r²SCAN's, as it was by 1.5 to 2 eV in our tests of three dioxides.", "With spin–orbit coupling a gap in r²SCAN+rVV10 is usually too narrow, so it needn't be nearer the real one than the gap without.", "r²SCAN+rVV10 can choose the wrong magnetic order, or give one to a crystal that really has none."], "caution": "Some of these results are doubtful; see the notes after them.", "structure": {"cell": {"a": 16.051, "b": 4.08, "c": 7.28, "beta": 119.79}, "sites": [["U", "4i", 0.0771, 0, 0.3245], ["O", "2a", 0, 0, 0], ["O", "4i", 0.4319, 0, 0.6822], ["Cl", "4i", 0.1021, 0, 0.7282], ["Cl", "4i", 0.2271, 0, 0.2823]], "relaxed_in": "r²SCAN+rVV10", "starting_structure": "a calculated one from the Alexandria database"}, "values": {"has_imaginary_modes": null, "highest_frequency_cm-1": 810, "optical_frequencies_at_gamma_cm-1": [43, 57, 73, 77, 88, 108, 110, 143, 158, 195, 204, 210, 219, 224, 225, 229, 251, 255, 256, 290, 297, 436, 438, 630], "highest_longitudinal_frequency_at_gamma_cm-1": 783, "frequencies_at_zone_boundary_cm-1": {"q = (1, 0, 0)": [-1, 23, 47, 52, 58, 75, 91, 96, 99, 116, 133, 163, 197, 202, 204, 219, 224, 235, 239, 250, 253, 264, 310, 318, 436, 438, 664], "q = (0, 0, 1/2)": [18, 22, 30, 34, 63, 78, 88, 88, 108, 110, 134, 144, 193, 215, 217, 217, 225, 231, 238, 242, 262, 285, 296, 307, 435, 438, 753], "q = (1/2, 1/2, 0)": [29, 40, 49, 56, 77, 79, 97, 99, 120, 137, 175, 182, 197, 201, 204, 209, 211, 240, 243, 246, 262, 263, 280, 280, 327, 726, 761], "q = (1/2, 1/2, 1/2)": [32, 40, 50, 75, 76, 80, 95, 116, 119, 128, 153, 190, 198, 200, 202, 209, 230, 233, 236, 249, 260, 265, 279, 285, 327, 666, 795], "q = (1, 0, 1/2)": [35, 38, 38, 46, 66, 74, 88, 92, 96, 118, 139, 148, 189, 210, 217, 225, 225, 229, 237, 250, 268, 281, 301, 307, 435, 438, 668]}, "dispersion_cm-1": {"(ζ, 0, 0)": {"ζ = 0": [0, 0, 0, 43, 57, 73, 88, 96, 108, 110, 143, 158, 195, 204, 210, 222, 224, 225, 238, 251, 256, 265, 297, 316, 436, 438, 668], "ζ = 1/2*": [-7, 17, 37, 49, 54, 74, 90, 98, 101, 115, 138, 160, 196, 202, 208, 220, 224, 229, 239, 251, 254, 265, 304, 317, 436, 438, 666], "ζ = 1": [-1, 23, 47, 52, 58, 75, 91, 96, 99, 116, 133, 163, 197, 202, 204, 219, 224, 235, 239, 250, 253, 264, 310, 318, 436, 438, 664]}, "(0, ζ, 0)": {"ζ = 0": [0, 0, 0, 43, 58, 73, 77, 88, 109, 110, 143, 158, 195, 204, 210, 219, 225, 229, 240, 251, 255, 256, 290, 297, 436, 630, 783], "ζ = 1/12*": [-10, 7, 41, 58, 68, 73, 76, 93, 108, 114, 142, 158, 194, 204, 210, 219, 224, 227, 229, 251, 254, 267, 289, 297, 414, 648, 782], "ζ = 1/2*": [27, 41, 56, 58, 75, 81, 82, 108, 116, 140, 175, 181, 196, 201, 201, 211, 212, 241, 242, 246, 261, 265, 277, 282, 327, 726, 761], "ζ = 1": [-1, 23, 47, 52, 58, 75, 91, 96, 99, 116, 133, 163, 197, 202, 204, 219, 224, 235, 239, 250, 253, 264, 310, 318, 436, 438, 664]}, "(0, 0, ζ)": {"ζ = 0": [0, 0, 0, 43, 57, 73, 79, 88, 108, 110, 143, 158, 202, 204, 218, 224, 225, 226, 240, 251, 256, 277, 297, 298, 436, 438, 783], "ζ = 5/24*": [-28, 9, 9, 38, 59, 71, 82, 88, 109, 110, 140, 154, 199, 208, 217, 224, 224, 229, 239, 249, 255, 285, 295, 302, 436, 438, 772], "ζ = 1/4": [11, 14, 34, 37, 60, 70, 85, 88, 109, 109, 138, 150, 197, 210, 217, 223, 224, 227, 238, 247, 257, 281, 295, 302, 436, 438, 758], "ζ = 1/2": [18, 22, 30, 34, 63, 78, 88, 88, 108, 110, 134, 144, 193, 215, 217, 217, 225, 231, 238, 242, 262, 285, 296, 307, 435, 438, 753]}}, "density_of_states": {"bin_width_cm-1": 50, "percent_of_modes": [8, 19, 11, 11, 23, 13, 5, 1, 1, 0, 0, 0, 1, 2, 1, 2, 0], "percent_imaginary": 0.4}, "mean_frequency_cm-1": null, "zero_point_energy_meV_per_atom": null, "vibrational_entropy_J_per_K_mol_atoms": null, "isochoric_heat_capacity_J_per_K_mol_atoms": null}, "ground_state": {"method": "r²SCAN+rVV10", "program": "our DFT code", "energy_above_hull_meV_per_atom": 42, "magnetic_order": "antiferromagnetic"}, "notes_on_the_results": {"notes": ["The force constants are from frozen waves at 8 distinct wavevectors, on a superlattice that is at least 8 Å across. One more wave was calculated, where the interpolation was imaginary.", "It isn't settled whether any mode is imaginary. The lowest calculated mode is 1i cm⁻¹ at the zone-boundary point q = (1, 0, 0). That mode's stiffness is within the calculation's noise of zero. It has 83% of its kinetic energy on U, and moves the atoms mostly along b.", "The sums over the modes don't count as values, since they need every mode to be real, which is in doubt. With every imaginary mode, which is 0.4% of all, taken as a real one of the same size, the sums over the zone give a mean frequency of 210 cm⁻¹, a zero-point energy of 39.1 meV per atom, and at 298 K an entropy of 33.0 and a heat capacity of 22.3 J/(K·mol of atoms).", "The forces are those of its calculated antiferromagnetic order at 0 K.", "The dispersion's lines are in the reciprocal axes of the conventional cell, and run from Γ up to the wave that doubles the primitive cell. A point with * is interpolated, which is least sure for the lowest branches, and can make a real mode imaginary. At ζ = 0 the longitudinal modes have their shift for that direction. On a superlattice under 10 Å across, a low mode with * can be off by half or more, as one was in our test of HfVGe. A mode with * that lies below the lowest calculated one may be the interpolation's own error. The moments make some equivalent directions unlike. Each line is only one of those, and its indices don't say which. Here the interpolation may well make the lowest modes too soft.", "The remaining notes are on the crystal's structure and ground state.", "The crystal's relaxation moved far from the starting structure.", "The crystal lies 42 meV per atom above another structure of this formula, one from our own calculations in space group C2/m too but with its atoms arranged differently."]}, "run_times": {"this_property": ["Our DFT code, r²SCAN+rVV10 single point, 151 runs (spin-polarised): from 2.0 min (18 atoms, 64 k-points) to 48 min (72 atoms, 16 k-points) on 16 vCPUs, summing to 28 h.", "Our DFT code, PBEsol+U single point, 2 runs (18 atoms, 36 k-points, spin-polarised): 16 to 27 s each on 16 vCPUs (Intel Xeon).", "Our DFT code, PBEsol+U single point, 2 runs (18 atoms, 12 k-points, spin-polarised, light settings): 17 to 21 s each on 4 vCPUs (Intel Xeon).", "Our DFT code, PBEsol+U search for the lowest filling of the orbitals, 2 runs (18 atoms, spin-polarised, light settings): 10 s (6 k-points) and 92 s (8 k-points) on 4 vCPUs (Intel Xeon).", "Our DFT code, PBEsol+U relaxation, stopped by an error (18 atoms, 36 k-points, spin-polarised, 30 steps): 9.9 min on 16 vCPUs (Intel Xeon).", "Our DFT code, PBEsol+U relaxation, 2 runs (18 atoms, spin-polarised, 2 steps): 61 s (18 k-points) and 87 s (96 k-points) on 16 vCPUs (Intel Xeon).", "Our DFT code, PBEsol+U single point with band energies, 2 runs (18 atoms, 96 k-points, spin-polarised): 44 s (bands at 30 k-points) and 98 s (bands at 107 k-points) on 16 vCPUs (Intel Xeon).", "Our DFT code, PBEsol+U DFPT permittivity and Born charges with their ground state (18 atoms, 36 k-points, 4×4×4 k-mesh for the field's response in a reduced basis, spin-polarised): 3.9 min on 16 vCPUs (Intel Xeon).", "phonopy, phonon spectrum and thermal properties from given force constants (9 atoms): 3 s on 4 vCPUs (AMD EPYC).", "phonopy, phonon density of states from given force constants (9 atoms): 3 s on 4 vCPUs (AMD EPYC).", "phonopy, phonon dispersion from given force constants (9 atoms): 2 s on 4 vCPUs (AMD EPYC).", "Together these used 450 vCPU-hours."]}}